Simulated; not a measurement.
{"formula": "Y2AlSn", "space_group": "Amm2", "property": "Bader charges", "method": {"name": "r²SCAN, with Bader's analysis of the density", "program": "our DFT code", "known_error": "In our tests on over 100 crystals, our DFT code's and VASP's mean charges of an element differed by 0.01 e in the median, and by about 0.3 e at most, in perchlorates, where our DFT code's match a calculation with all the electrons."}, "notes": ["A Bader charge is not an oxidation state: in a salt it's usually smaller, and in an alloy it also counts how the atoms share the space.", "Our own script averages the atoms' charges, and gives any maximum of the density on a bond between two like atoms of a non-metal or metalloid to those atoms.", "Electrons between the atoms, as in an electride, count as an atom's unless the density has a maximum there.", "The values leave out spin–orbit coupling."], "structure": {"cell": {"a": 4.19, "b": 4.491, "c": 11.213}, "sites": [["Y", "2a", 0, 0, 0], ["Y", "2b", 0.5, 0, 0.2784], ["Al", "2a", 0, 0, 0.7237], ["Sn", "2b", 0.5, 0, 0.562]], "relaxed_in": "r²SCAN", "starting_structure": "a calculated one from the Open Quantum Materials Database"}, "values": {"mean_charges_e": {"Y": 1.52, "Al": -0.85, "Sn": -2.19}, "mean_basin_volumes_Å3": {"Y": 18.6, "Al": 28.9, "Sn": 39.5}}, "ground_state": {"method": "r²SCAN", "program": "our DFT code", "energy_above_hull_meV_per_atom": 54, "magnetic_order": "none"}, "run_times": {"this_property": ["Our DFT code, r²SCAN single point with Bader charges (4 atoms, 2,048 k-points): 42 s on 4 vCPUs (Intel Xeon)."]}}